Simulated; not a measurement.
{"title": "Electromigration barriers: the Ni vacancy on Ni2Al3(01-11)", "crystal": {"formula": "Ni2Al3", "structure": "D513", "space group": "P-3m1 (164)", "r²SCAN conventional cell's edges in Å, and its angles": [4.006, 4.006, 4.866, 90.0, 90.0, 120.0]}, "face": "An ideal cut, bare and relaxed, with no search for a reconstruction or segregation. It has Al and Ni outermost. Of this plane's 5 ideal cuts it's the lowest in r²SCAN, at the exact composition. Of the 5 densest lattice planes that were compared, this has the lowest r²SCAN surface energy, as the mean of a cut's two sides. Those cuts are all between whole layers. A face with only part of its top layer wasn't among them, and can be lower.", "method": "Plane-wave PAW DFT, in a periodic slab of 85 atoms, 8.6 Å thick, with its lowest layers held, about 15 Å of vacuum and a dipole correction, at the perfect crystal's lattice at 0 K, with no spin–orbit coupling or zero-point energy. The learned potential PET-MAD proposed the starting structures, and gives none of the values. Structures and vibrations are r²SCAN's, without spin, with 0.25 eV of Gaussian smearing and k-points about 0.18 Å⁻¹ apart. Energies are single points on an interpolated mesh that is twice as fine, extrapolated from 0.15 eV of smearing to none, each with a search for lower electronic and magnetic states at 0.27 Å⁻¹. PBEsol and RPBE take those structures, scaled to their own volumes of the crystal. The smooth cutoff's middle is 480 eV in r²SCAN and 360 eV in the others. The vibrations of the saddle of hop 4 and the saddle of hop 7 were run separately, in 19 minutes on an H100, and aren't among its listed runs.", "lab_check": "This method missed its lab check. The main method differed from 11 measured barriers of a metal's own adatom, on faces of Al, Cu, Ir, Rh and W, by 22% on average (9 too high), and gave no value for 1 more. Our limit for passing is 20%. Vacancies, formation energies and compounds' faces are unchecked.", "our_tests": "In r²SCAN, on pure metals, larger slabs moved 47 defects' easiest barriers on average by 5% of their mean size (0.29 eV at most, and 8 by over 10%), their formation energies by 10% (0.22 eV, and 22), and 39 activation energies by 4% (0.28 eV, and 7). Denser k-points moved barriers and activation energies by under 1% on average, and δD's prefactor by up to twofold. Compounds' faces weren't tested so. A search can miss a lower form or route. ", "about": "As this defect travels it carries 1 Ni atom the other way. A migration barrier is the highest saddle of the lowest route found on which the defect advances without end, over the lowest form that has the same atoms, which needn't lie on that route. How much it carries depends on its number too, so the activation energy adds its formation energy, with atoms taken from or given to the bulk. That is an effective energy at 300 °C, with the chemical potentials that the bulk's single defects set at the exact composition. δD is its number per area in equilibrium, with its vibrations' entropy, times its diffusion coefficient and an atom's volume, on a terrace with no steps or thermal expansion. Neither δD nor the activation energy is given where it forms for under 0.15 eV in this slab, since a face with so cheap a defect wouldn't stay as it was cut. Rates are from classical harmonic transition-state theory, with the forms in equilibrium with each other, and are poor for barriers under about 0.15 eV. All methods use r²SCAN's vibrations of all the free atoms, in which any mode under 0.9 THz counts as that, but for a saddle's unstable one. Diffusion is that of a walk on the listed hops. A hop with no prefactor of its own takes that of r²SCAN's limiting one, and a form with no vibrations of its own takes the entropy of r²SCAN's lowest. The walk's count of parallel paths can be threefold off. The temperatures stand for a working chip, an accelerated test and the hottest step in making its wiring, at zero pressure. The current's force isn't calculated here. Lengths are in Å, volumes in Å³, charges in e and moments in μB. Directions have three indices. Bader charges are rough, and are left out where the program found their basins unstable.", "search": {"about": "The potential tried hops of near atoms of either element into an empty site, and of two in a chain where one alone fell back. The defect had to stay within about 5 Å across, with at most three further misplaced atoms or empty sites, and no deeper than 1.6 Å. It sought no saddle over 7 eV. r²SCAN screened the likely hops by single points, and refined the lowest routes by climbing-image elastic bands.", "on the potential": {"forms": 29, "elastic bands": 135}, "in r²SCAN": {"single points": 35, "relaxations": 8, "elastic bands": 9}}, "effective formation energy of its lowest form, eV": {"PBEsol": 0.03}, "supercell": [[10.015, -5.9765, 0.0], [10.015, 5.9765, 0.0], [0.0, 0.0, 24.0]], "top layers of the clean face, in r²SCAN": {"Al": {"mean Bader charge": 1.6}, "Ni": {"mean Bader charge": -2.5}}, "forms, with energies over each method's lowest": [{"form": 1, "energy, eV": {"r²SCAN": 0.0, "PBEsol": 0.0, "RPBE": 0.0}, "in r²SCAN": {"parts": [{"part": "Ni vacancy", "site's depth under the top": 0.2, "neighbours": {"Al": "1 at 2.34, 2 at 2.38, 1 at 2.46, 2 at 2.50", "Ni": "1 at 2.69"}, "neighbours in the perfect cell": {"Al": "1 at 2.39, 5 at 2.42", "Ni": "1 at 2.64"}, "neighbours' mean Bader charges": {"Al": 1.33, "Ni": -2.94}}], "structure": {"elements, in order": "Al20Ni15Al30Ni19", "positions": [[14.021, -3.3056, 6.8609], [14.021, -0.7876, 7.9063], [12.018, -4.0279, 8.7961], [12.018, -1.2917, 9.6859], [8.012, 2.6709, 6.8609], [18.027, -0.7876, 7.9063], [6.009, 1.9486, 8.7961], [16.024, -1.2917, 9.6859], [12.018, 2.6709, 6.8609], [2.003, -0.7876, 7.9063], [10.015, 1.9486, 8.7961], [10.015, 4.6848, 9.6859], [6.009, -3.3056, 6.8609], [6.009, -0.7876, 7.9063], [14.021, 1.9486, 8.7961], [4.006, -1.2917, 9.6859], [10.015, -3.3056, 6.8609], [10.015, -0.7876, 7.9063], [8.012, -4.0279, 8.7961], [8.012, -1.2917, 9.6859], [2.003, 1.1851, 6.5], [4.006, 0.6983, 8.2672], [14.021, -2.7775, 9.3249], [6.009, 1.1851, 6.5], [8.012, 0.6983, 8.2672], [8.012, 3.199, 9.3249], [10.015, 1.1851, 6.5], [12.018, 0.6983, 8.2672], [12.018, 3.199, 9.3249], [14.021, 1.1851, 6.5], [16.024, 0.6983, 8.2672], [6.009, -2.7775, 9.3249], [18.027, 1.1851, 6.5], [10.015, -5.2782, 8.2672], [10.015, -2.7775, 9.3249], [4.0009, 1.2157, 10.7057], [14.0204, -2.0239, 11.6253], [2.0024, 0.7066, 12.5364], [12.0177, -2.6855, 13.5306], [10.0625, 5.8416, 14.5818], [14.0877, -3.3935, 15.0395], [8.0143, 1.2213, 10.7055], [8.0198, 3.9617, 11.623], [6.0094, 0.6989, 12.4765], [6.0443, 3.252, 13.4991], [3.9587, -0.1353, 14.5826], [7.9923, 2.5265, 15.0642], [12.0178, 1.2197, 10.702], [12.0178, 3.9541, 11.5999], [10.014, 0.7046, 12.4857], [10.0058, 3.2476, 13.5426], [7.9891, -0.1336, 14.5929], [12.0174, 2.5563, 15.0753], [16.0211, 1.2215, 10.7058], [6.0007, -2.0144, 11.6225], [14.0214, 0.7043, 12.4858], [14.0295, 3.2473, 13.542], [12.0176, -0.1171, 14.5879], [6.0281, -3.4501, 15.0641], [10.02, -4.7611, 10.7053], [10.0154, -2.0235, 11.6249], [18.0264, 0.6987, 12.4764], [7.9761, -2.7241, 13.4996], [16.0458, -0.1337, 14.5924], [9.9486, -3.3936, 15.0383], [12.0177, -3.2767, 11.1115], [12.0177, -0.7388, 12.1413], [14.0225, -1.2803, 13.9143], [6.0129, 2.707, 11.075], [16.018, -0.7547, 12.1437], [8.0233, 4.6966, 13.9067], [5.9533, 1.1865, 14.816], [10.0148, 2.7095, 11.0833], [10.0276, 5.2305, 12.1599], [12.0182, 4.6653, 13.861], [10.0068, 1.1899, 14.8225], [14.0208, 2.7095, 11.0835], [3.9929, -0.7457, 12.1601], [5.9974, -1.2804, 13.9062], [14.0282, 1.1906, 14.8228], [8.0077, -3.2694, 11.0755], [8.0177, -0.7547, 12.1439], [10.0123, -1.2796, 13.914], [8.0675, -4.7893, 14.8153]]}}}, {"form": 2, "energy, eV": {"r²SCAN": 0.66, "PBEsol": 0.54, "RPBE": 0.64}, "in r²SCAN": {"parts": [{"part": "Ni vacancy", "site's depth under the top": 0.2}, {"part": "Ni vacancy", "site's depth under the top": 0.2}, {"part": "Ni adatom", "height over the top": -2.2, "straight beneath": "no atom", "neighbours": {"Al": "1 at 2.39, 1 at 2.43, 1 at 2.45, 4 at 2.47, 1 at 2.68", "Ni": "2 at 2.72, 2 at 2.79"}}], "the parts' distances from each other": [4.01, 2.92, 2.92]}}, {"form": 3, "energy, eV": {"r²SCAN": 0.69, "PBEsol": 0.67, "RPBE": 0.53}, "in r²SCAN": {"parts": [{"part": "Ni vacancy", "site's depth under the top": 1.2}]}}, {"form": 4, "energy, eV": {"r²SCAN": 1.05, "PBEsol": 1.11, "RPBE": 0.82}, "in r²SCAN": {"parts": [{"part": "Al vacancy", "site's depth under the top": 0.0}, {"part": "Al on Ni's site", "site's depth under the top": 1.2}], "the parts' distances from each other, from an antisite's lattice site": [2.45]}}, {"form": 5, "energy, eV": {"r²SCAN": 1.63, "PBEsol": 1.58, "RPBE": 1.43}, "in r²SCAN": {"parts": [{"part": "Ni vacancy", "site's depth under the top": 0.2}, {"part": "Al on Ni's site", "site's depth under the top": 0.2}, {"part": "Ni on Al's site", "site's depth under the top": 0.5}], "the parts' distances from each other, from an antisite's lattice site": [4.01, 2.42, 2.42]}}, {"form": 6, "energy, eV": {"r²SCAN": 1.68, "PBEsol": 1.62, "RPBE": 1.5}, "in r²SCAN": {"parts": [{"part": "Al vacancy", "site's depth under the top": 0.0}, {"part": "Al on Ni's site", "site's depth under the top": 0.2}, {"part": "Al on Ni's site", "site's depth under the top": 0.2}, {"part": "Ni on Al's site", "site's depth under the top": 0.5}], "the parts' distances from each other, from an antisite's lattice site": [2.43, 2.43, 2.72, 4.01, 2.42, 2.42]}}, {"form": 7, "energy, eV": {"r²SCAN": 2.02, "PBEsol": 2.01, "RPBE": 1.67}, "in r²SCAN": {"parts": [{"part": "Ni vacancy", "site's depth under the top": 1.2}, {"part": "Ni vacancy", "site's depth under the top": 0.2}, {"part": "Ni adatom", "height over the top": 0.53, "straight beneath": "no atom", "neighbours": {"Al": "1 at 2.23, 1 at 2.34, 1 at 2.36, 1 at 2.40", "Ni": "1 at 2.71"}}], "the parts' distances from each other": [4.14, 2.8, 2.69]}}, {"form": 8, "energy, eV": {"r²SCAN": 2.18, "PBEsol": 2.2, "RPBE": 1.81}, "in r²SCAN": {"parts": [{"part": "Al vacancy", "site's depth under the top": 0.0}, {"part": "Ni vacancy", "site's depth under the top": 0.2}, {"part": "Al on Ni's site", "site's depth under the top": 1.2}, {"part": "Ni adatom", "height over the top": 0.42, "straight beneath": "no atom", "neighbours": {"Al": "1 at 2.26, 2 at 2.37, 1 at 2.42", "Ni": "1 at 2.46"}}], "the parts' distances from each other, from an antisite's lattice site": [2.43, 2.45, 2.72, 4.14, 2.99, 2.76]}}], "hops, with energies likewise": [{"hop": 1, "from form": 4, "to form": 3, "moves": ["Al goes 2.46 Å, from Ni's site to Al's site"], "saddle, eV": {"r²SCAN": 1.55, "PBEsol": 1.45, "RPBE": 1.21}}, {"hop": 2, "from form": 5, "to form": 1, "moves": ["Al goes 2.18 Å, from Ni's site to Al's site", "Ni goes 2.14 Å, from Al's site to Ni's site"], "saddle, eV": {"r²SCAN": 1.8, "PBEsol": 1.76, "RPBE": 1.58}}, {"hop": 3, "from form": 5, "to form": 6, "moves": ["Al goes 2.25 Å, from Al's site to Ni's site"], "saddle, eV": {"r²SCAN": 2.08, "PBEsol": 1.97, "RPBE": 1.82}, "r²SCAN Vineyard prefactor from form 1, THz": 59.0}, {"hop": 4, "from form": 1, "to form": 2, "moves": ["Ni goes 2.88 Å, from Ni's site to off the sites"], "saddle, eV": {"r²SCAN": 2.17, "PBEsol": 1.99, "RPBE": 1.96}, "r²SCAN Vineyard prefactor from form 1, THz": 120.0}, {"hop": 5, "from form": 3, "to form": 1, "moves": ["Ni goes 2.81 Å, from Ni's site to Ni's site"], "saddle, eV": {"r²SCAN": 2.22, "PBEsol": 2.08, "RPBE": 1.88}}, {"hop": 6, "from form": 7, "to form": 8, "moves": ["Al goes 2.33 Å, from Al's site to Ni's site"], "saddle, eV": {"r²SCAN": 2.55, "PBEsol": 2.46, "RPBE": 2.09}}, {"hop": 7, "from form": 8, "to form": 4, "moves": ["Ni goes 3.02 Å, from off the sites to Ni's site"], "saddle, eV": {"r²SCAN": 2.68, "PBEsol": 2.67, "RPBE": 2.22}, "r²SCAN Vineyard prefactor from form 1, THz": 130.0}, {"hop": 8, "from form": 1, "to form": 7, "moves": ["Ni goes 2.79 Å, from Ni's site to off the sites"], "saddle, eV": {"r²SCAN": 2.72, "PBEsol": 2.66, "RPBE": 2.29}, "r²SCAN Vineyard prefactor from form 1, THz": 110.0}], "directions": {"along [100]": {"the hops in one period of r²SCAN's route, each in some orientation and sense": [3, 3, 2, 2], "limiting hop": {"r²SCAN": 3, "PBEsol": 3, "RPBE": 3}, "migration barrier, eV": {"r²SCAN": 2.08, "PBEsol": 1.97, "RPBE": 1.82, "spread": "0.25 eV, or 13% of their mean size"}, "activation energy, with its formation, eV": {"RPBE": 2.0}, "rates": {"r²SCAN unstable mode, i THz": 3.2, "r²SCAN Vineyard prefactor from form 1, in the fixed cell, THz": 59.0, "log10 of the passages over one such saddle each way, per second, over the number of defects in the lowest form": {"100 °C": {"r²SCAN": -14.3, "PBEsol": -12.9, "RPBE": -10.9, "spread": 3.4}, "300 °C": {"r²SCAN": -4.5, "PBEsol": -3.6, "RPBE": -2.3, "spread": 2.2}, "400 °C": {"r²SCAN": -1.8, "PBEsol": -1.0, "RPBE": 0.1, "spread": 1.9}}}, "log10 of the defect's own diffusion coefficient at 300 °C, in cm²/s": {"r²SCAN": -19.5, "PBEsol": -18.3, "RPBE": -17.3}, "log10 of δD, in cm³/s": {"100 °C": {"RPBE": -36.4, "spread": 0.0}, "300 °C": {"RPBE": -26.9, "spread": 0.0}, "400 °C": {"RPBE": -24.3, "spread": 0.0}}, "limiting saddle, in r²SCAN": {"moving atoms": [{"element": "Al", "off the straight line": 0.11, "neighbours": {"Ni": "1 at 2.23", "Al": "1 at 2.53, 1 at 2.83, 1 at 2.91, 1 at 3.10"}, "Bader charge": 0.48}], "structure": {"elements, in order": "Al20Ni15Al30Ni19", "positions": [[14.021, -3.3056, 6.8609], [14.021, -0.7876, 7.9063], [12.018, -4.0279, 8.7961], [12.018, -1.2917, 9.6859], [8.012, 2.6709, 6.8609], [18.027, -0.7876, 7.9063], [6.009, 1.9486, 8.7961], [16.024, -1.2917, 9.6859], [12.018, 2.6709, 6.8609], [2.003, -0.7876, 7.9063], [10.015, 1.9486, 8.7961], [10.015, 4.6848, 9.6859], [6.009, -3.3056, 6.8609], [6.009, -0.7876, 7.9063], [14.021, 1.9486, 8.7961], [4.006, -1.2917, 9.6859], [10.015, -3.3056, 6.8609], [10.015, -0.7876, 7.9063], [8.012, -4.0279, 8.7961], [8.012, -1.2917, 9.6859], [2.003, 1.1851, 6.5], [4.006, 0.6983, 8.2672], [14.021, -2.7775, 9.3249], [6.009, 1.1851, 6.5], [8.012, 0.6983, 8.2672], [8.012, 3.199, 9.3249], [10.015, 1.1851, 6.5], [12.018, 0.6983, 8.2672], [12.018, 3.199, 9.3249], [14.021, 1.1851, 6.5], [16.024, 0.6983, 8.2672], [6.009, -2.7775, 9.3249], [18.027, 1.1851, 6.5], [10.015, -5.2782, 8.2672], [10.015, -2.7775, 9.3249], [4.0042, 1.2228, 10.7079], [14.0105, -2.0318, 11.6409], [1.9741, 0.6758, 12.4533], [11.8903, -2.7287, 13.581], [11.767, 6.8988, 15.1667], [14.0015, -3.4481, 15.0547], [8.018, 1.2314, 10.6894], [8.0119, 3.9611, 11.5951], [6.0134, 0.7065, 12.4717], [5.9867, 3.2367, 13.5269], [4.093, -0.2007, 14.6093], [8.0088, 2.5447, 15.06], [12.0184, 1.2189, 10.7027], [12.0259, 3.9404, 11.6315], [10.0223, 0.7493, 12.4903], [10.041, 3.3132, 13.5929], [8.0169, -0.0974, 14.5972], [12.0662, 2.5289, 15.0494], [16.046, 1.2165, 10.7257], [6.0113, -2.0035, 11.6059], [14.0117, 0.6847, 12.4839], [14.054, 3.2395, 13.5124], [12.0402, -0.122, 14.6098], [6.0735, -3.4263, 15.0367], [10.0002, -4.7647, 10.6879], [10.0128, -1.9861, 11.5945], [18.0932, 0.7069, 12.5864], [8.047, -2.61, 13.4625], [16.0318, -0.1608, 14.5686], [9.0637, -4.235, 15.1163], [12.0046, -3.2757, 11.1099], [12.0128, -0.7568, 12.1511], [13.9897, -1.3118, 13.9224], [6.0037, 2.7147, 11.0838], [16.0292, -0.7462, 12.1569], [7.9532, 4.6357, 13.857], [5.9942, 1.2002, 14.81], [10.0196, 2.7186, 11.0868], [10.0163, 5.2136, 12.1196], [12.0818, 4.7163, 13.9152], [10.0369, 1.2139, 14.8234], [14.0279, 2.7024, 11.0834], [4.0094, -0.7463, 12.1531], [6.0504, -1.2881, 13.8921], [14.1032, 1.1959, 14.8242], [8.0169, -3.2777, 11.1], [8.015, -0.7015, 12.113], [10.0113, -1.2038, 13.8606], [9.9167, -6.184, 14.4492]]}}}, "across [100]": {"the hops in one period of r²SCAN's route, each in some orientation and sense": [8, 6, 7, 1, 5], "limiting hop": {"r²SCAN": 8, "PBEsol": 7, "RPBE": 8}, "migration barrier, eV": {"r²SCAN": 2.72, "PBEsol": 2.67, "RPBE": 2.29, "spread": "0.43 eV, or 17% of their mean size"}, "activation energy, with its formation, eV": {"RPBE": 2.46}, "rates": {"r²SCAN unstable mode, i THz": 3.3, "r²SCAN Vineyard prefactor from form 1, in the fixed cell, THz": 110.0, "prefactor in a method with another limiting hop or lowest form, from r²SCAN's vibrations of those, as used, THz": {"PBEsol": 130.0}, "log10 of the passages over one such saddle each way, per second, over the number of defects in the lowest form": {"100 °C": {"r²SCAN": -22.6, "PBEsol": -21.9, "RPBE": -16.9, "spread": 5.7}, "300 °C": {"r²SCAN": -9.8, "PBEsol": -9.4, "RPBE": -6.1, "spread": 3.7}, "400 °C": {"r²SCAN": -6.3, "PBEsol": -5.9, "RPBE": -3.1, "spread": 3.2}}}, "log10 of the defect's own diffusion coefficient at 300 °C, in cm²/s": {"r²SCAN": -24.1, "PBEsol": -23.8, "RPBE": -20.3}, "log10 of δD, in cm³/s": {"100 °C": {"RPBE": -41.5, "spread": 0.0}, "300 °C": {"RPBE": -29.9, "spread": 0.0}, "400 °C": {"RPBE": -26.7, "spread": 0.0}}, "limiting saddle, in r²SCAN": {"moving atoms": [{"element": "Ni", "off the straight line": 0.48, "neighbours": {"Al": "1 at 2.25, 1 at 2.29, 1 at 2.32"}, "Bader charge": -1.47}], "structure": {"elements, in order": "Al20Ni15Al30Ni19", "positions": [[14.021, -3.3056, 6.8609], [14.021, -0.7876, 7.9063], [12.018, -4.0279, 8.7961], [12.018, -1.2917, 9.6859], [8.012, 2.6709, 6.8609], [18.027, -0.7876, 7.9063], [6.009, 1.9486, 8.7961], [16.024, -1.2917, 9.6859], [12.018, 2.6709, 6.8609], [2.003, -0.7876, 7.9063], [10.015, 1.9486, 8.7961], [10.015, 4.6848, 9.6859], [6.009, -3.3056, 6.8609], [6.009, -0.7876, 7.9063], [14.021, 1.9486, 8.7961], [4.006, -1.2917, 9.6859], [10.015, -3.3056, 6.8609], [10.015, -0.7876, 7.9063], [8.012, -4.0279, 8.7961], [8.012, -1.2917, 9.6859], [2.003, 1.1851, 6.5], [4.006, 0.6983, 8.2672], [14.021, -2.7775, 9.3249], [6.009, 1.1851, 6.5], [8.012, 0.6983, 8.2672], [8.012, 3.199, 9.3249], [10.015, 1.1851, 6.5], [12.018, 0.6983, 8.2672], [12.018, 3.199, 9.3249], [14.021, 1.1851, 6.5], [16.024, 0.6983, 8.2672], [6.009, -2.7775, 9.3249], [18.027, 1.1851, 6.5], [10.015, -5.2782, 8.2672], [10.015, -2.7775, 9.3249], [4.0012, 1.2215, 10.7017], [14.0292, -1.9286, 11.585], [2.004, 0.6988, 12.5168], [12.0617, -2.6735, 13.5189], [10.0356, 5.8675, 14.5634], [14.1232, -3.5476, 15.333], [7.9996, 1.2269, 10.7036], [8.0238, 3.9588, 11.6209], [6.0003, 0.6774, 12.4551], [6.0331, 3.2153, 13.4863], [3.9891, -0.1845, 14.5792], [7.9653, 2.5602, 15.0948], [12.0294, 1.2321, 10.7126], [12.0151, 3.9483, 11.6106], [9.9716, 0.7177, 12.4761], [9.9833, 3.2728, 13.5456], [8.0066, -0.1192, 14.5775], [11.9844, 2.6978, 15.1637], [16.0126, 1.2189, 10.7093], [5.9992, -2.0406, 11.6308], [14.0496, 0.6633, 12.5293], [14.0082, 3.2265, 13.5248], [11.9865, 0.1785, 14.3113], [6.0255, -3.4336, 15.0618], [10.0222, -4.755, 10.7072], [10.0049, -2.0418, 11.6413], [18.0238, 0.7091, 12.4864], [8.0152, -2.7221, 13.5233], [15.9503, -0.0957, 14.5283], [9.9931, -3.3613, 15.116], [12.0485, -3.2577, 11.1533], [11.9924, -0.7359, 12.0876], [12.8925, -1.6642, 15.3967], [5.9888, 2.7172, 11.0956], [16.0343, -0.7666, 12.1451], [7.9586, 4.7072, 13.9184], [5.964, 1.1831, 14.7902], [10.0119, 2.7136, 11.0842], [10.0183, 5.2341, 12.1536], [12.011, 4.7071, 13.8699], [9.9714, 1.2618, 14.8497], [14.0197, 2.7042, 11.0809], [3.9941, -0.7538, 12.1542], [6.0136, -1.2879, 13.8963], [13.9921, 1.2326, 14.8922], [8.0068, -3.2683, 11.0812], [8.0166, -0.7615, 12.1441], [10.0629, -1.2643, 13.9407], [8.0629, -4.7673, 14.8372]]}}}}, "for reference, copper's vacancy on (111), calculated alike": {"migration barrier, eV": {"r²SCAN": 0.74, "PBEsol": 0.75, "RPBE": 0.63}, "activation energy, with its formation, eV": {"r²SCAN": 1.61, "PBEsol": 1.68, "RPBE": 1.35}}, "doubts": ["Some of these results are doubtful; see the notes after them."], "notes_on_the_results": {"doubts": ["In r²SCAN the Ni vacancy on (01-11) forms for under 0.15 eV, so in equilibrium this face wouldn't stay as it was cut."]}, "run_times": ["r²SCAN relaxation of the crystal, and its stresses in each functional, in the DFT code (5 atoms): 54 s on 16 vCPUs (AMD EPYC).", "r²SCAN relaxation of the clean face in the DFT code (17 atoms): 35 s on 16 vCPUs (AMD EPYC).", "r²SCAN relaxation (85 atoms): 37 s on 16 vCPUs (AMD EPYC).", "r²SCAN single point, with a search for lower electronic states, in the DFT code (85 atoms): 481 s on 16 vCPUs (AMD EPYC).", "PBEsol single point, with a search for lower electronic states, in the DFT code (85 atoms): 148 s on 16 vCPUs (AMD EPYC).", "RPBE single point, with a search for lower electronic states, in the DFT code (85 atoms): 173 s on 16 vCPUs (AMD EPYC).", "r²SCAN vibrations in the DFT code, 4 runs (84 to 85 atoms): 73 to 465 s each on one H200.", "search for forms and paths on a learned potential (84 atoms): 1,737 s on 16 vCPUs (AMD EPYC).", "r²SCAN single points on proposed structures in the DFT code, 6 runs (84 atoms): 212 to 343 s each on 16 vCPUs (AMD EPYC).", "r²SCAN relaxation, 8 runs (84 atoms): 9 to 15 s each on one H200.", "r²SCAN climbing-image elastic band in the DFT code, 9 runs (84 atoms): 26 to 43 s each on one H200.", "r²SCAN single point, with a search for lower electronic states, in the DFT code, 15 runs (84 atoms): 21 to 37 s each on one H200.", "PBEsol single point, with a search for lower electronic states, in the DFT code, 16 runs (84 atoms): 12 to 25 s each on one H200.", "RPBE single point, with a search for lower electronic states, in the DFT code, 15 runs (84 atoms): 13 to 23 s each on one H200.", "r²SCAN single point, with a search for lower electronic states, in the DFT code (84 atoms): 27 s on one H100.", "RPBE single point, with a search for lower electronic states, in the DFT code (84 atoms): 18 s on one H100."]}